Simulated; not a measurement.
{"formula": "V12AuGa3", "space_group": "Pmmm", "property": "plasma frequency and Fermi velocity", "method": {"name": "r²SCAN", "program": "The DFT code and BoltzTraP2 26.3.1", "known_error": "In our tests on 28 metals, its plasma frequencies missed the measured ones by 13% in the median and were mostly too high, most of all in the magnets Fe and FeSn, at 1.7 and 2.6 times the measured."}, "notes": ["BoltzTraP2 interpolated the bands from 3602 irreducible k-points. The sums over the Fermi surface are at 300 K, without spin–orbit coupling, averaged over magnetic domains. The plasma frequency is Drude's, unscreened. All electrons are taken to have one mean free path λ, which isn't calculated. Correlations that make electrons heavier are left out.", "These are the figures of the magnetic order that is given, and can change much with that order.", "The remaining notes are on the crystal's structure and ground state.", "r²SCAN can give a metal moments that are too large, or that the real one lacks, and can choose the wrong order."], "caution": "The crystal's structure or ground state is in some doubt; see the notes after the results.", "values": {"plasma_frequency_eV": 1.69, "rms_fermi_velocity_1e5_m_per_s": 1.27, "resistivity_times_mean_free_path_1e-16_ohm_m2": 24.2, "lowest_plasma_frequency_eV": 1.66, "highest_plasma_frequency_eV": 1.73, "resistivity_times_mean_free_path_along_best_axis_1e-16_ohm_m2": 23.0, "resistivity_times_mean_free_path_along_worst_axis_1e-16_ohm_m2": 25.8}, "structure": {"cell": {"a": 4.821, "b": 4.816, "c": 9.654}, "sites": [["V", "2i", 0.248, 0, 0], ["V", "2j", 0.2502, 0, 0.5], ["V", "2r", 0, 0.5, 0.1248], ["V", "2r", 0, 0.5, 0.3733], ["V", "4v", 0.5, 0.2496, 0.2528], ["Au", "1f", 0.5, 0.5, 0], ["Ga", "1h", 0.5, 0.5, 0.5], ["Ga", "2q", 0, 0, 0.2505]], "relaxed_in": "r²SCAN", "starting_structure": "a calculated one from the Alexandria database"}, "ground_state": {"method": "r²SCAN", "program": "dft", "energy_above_hull_meV_per_atom": 20, "magnetic_order": "antiferromagnetic"}, "notes_on_the_results": {"notes": ["The plasma frequency is 1.73 eV along a, 1.68 along b and 1.66 along c, with a root mean square of 1.69. On their own k-mesh, these sums have 0.95 states per eV and atom at the Fermi level.", "The resistivity times λ is 23.0 × 10⁻¹⁶ Ω m² along c, 24.0 along a and 25.8 along b, with a harmonic mean of 24.2.", "The remaining notes are on the crystal's structure and ground state.", "In its magnetic order, a distortion shifts atoms by up to 0.08 Å, which is averaged out in the structure that is given."]}, "run_times": {"this_property": ["r²SCAN single point with band energies, 15 runs (16 atoms, 432 k-points, spin-polarised): from 3.0 min (bands at 428 k-points) to 11 min (bands at 515 k-points) on 16 vCPUs, summing to 79 min.", "BoltzTraP2, band interpolation and Boltzmann transport, 3 runs (16 atoms, 20 bands): from 8 s (162 irreducible k-points) to 14 s (1,282 irreducible k-points) on 4 vCPUs (AMD EPYC), summing to 31 s.", "BoltzTraP2, band interpolation and Boltzmann transport (16 atoms, 20 bands, 3,602 irreducible k-points): 39 s on 32 vCPUs (AMD EPYC).", "Together these used 22 vCPU-hours."]}}